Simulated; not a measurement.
{"formula": "LiBaB9O15", "space_group": "R-3c", "property": "the band gap in the modified Becke–Johnson potential, a semilocal stand-in for a hybrid", "method": {"name": "the mBJ potential, starting from the crystal as relaxed in r²SCAN", "program": "VASP 6.6.1", "run_in": "mBJ", "in_general": "Tran and Blaha's potential (2009) is made for gaps. It is self-consistent on the ground state's structure and magnetic order, without spin–orbit coupling. In our tests against measured gaps, it erred by 0.2 eV without bias for 29 common s–p semiconductors, where r²SCAN was 0.55 too low. mBJ averaged 0.7 too low for wide-gap insulators, 0.4 for empty d shells and 1.3 for copper(I). Open d shells can be far off. VASP gives the potential and its levels, and our own scripts find the band edges.", "caveats": ["The authors of mBJ fitted its two parameters to the measured band gaps of 23 solids, and this crystal may have been among them."]}, "structure": {"cell": {"a": 11.019, "c": 17.066}, "sites": [["Li", "6a", 0, 0, 0.25], ["Ba", "6b", 0, 0, 0], ["B", "18e", 0.4309, 0, 0.25], ["B", "36f", 0.0652, 0.2688, 0.1888], ["O", "18e", 0.1725, 0, 0.25], ["O", "36f", 0.0158, 0.2686, 0.9723], ["O", "36f", 0.1056, 0.5513, 0.7936]], "relaxed_in": "r²SCAN", "starting_structure": "a measured one from the Crystallography Open Database"}, "values": {"band_gap_in_mBJ_in_eV": 8.96, "excess_of_the_least_direct_gap_over_the_band_gap_in_mBJ_in_eV": 0}, "notes_on_the_results": {"notes": ["Band gap in mBJ, by VASP, on the structure that r²SCAN gave: 8.96 eV, direct, at Γ.", "The potential's strength c, which follows from the cell's mean of |∇ρ|/ρ, is 1.46. Becke and Johnson's own potential has c = 1.", "Band gap in r²SCAN itself, by our DFT code in the ground state: 6.23 eV, direct, at Γ."]}, "run_times": {"this_calculation": ["VASP, mBJ ground state and band-edge search (52 atoms, 3×3×3 k-mesh): 10 min on 16 vCPUs (AMD EPYC)."]}}